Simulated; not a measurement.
{"title": "SiCl₂ leaving (*Si)SiCl₃, on Si(111), with one Cl on each top Si atom (after 2 HCl)", "sort": "elimination of a divalent product", "process": "chemical etching, by neutral molecules or atoms in a vacuum, with no ions, light or solvent", "equation": "(*Si)SiCl₃ → *SiCl + SiCl₂(g)", "notation": "A star marks an atom that is bound to the rest of the solid, a dot a dangling bond, and (g) one molecule or atom in the gas.", "surface": "Si(111), with one Cl on each top Si atom. The surface had already been through (*Si)₃SiCl + HCl(g) → (*Si)₂SiCl₂ + *SiH. Then came (*Si)₂SiCl₂ + HCl(g) → (*Si)SiCl₃ + *SiH. Each earlier step gave the lowest such product that a search found, whatever its barrier.", "series": [{"series": "A surface atom hands back one end group and leaves with two (the atom's end groups: Cl₃; the atom's bonds to the solid: 1; the earlier steps: 2 × HCl; the group that moves: Cl)", "what_changes": "the surface and its site", "here": "Si(111), with one Cl on each top Si atom; site 1; (*Si)SiCl₃"}], "method": {"slab": "The slab was cut from the bulk crystal, with 3 bilayers and an H-capped back. The lowest bilayer and its H are held. For this record DFT relaxed all but the 27 held atoms of the slab's 76 (Si₅₄H₁₁Cl₁₁), in a periodic cell of 11.53 by 11.53 Å at 120° (1.15 nm²) that is 27.5 Å high.", "dft": "Plane-wave PAW DFT, with a cutoff of 510 eV (around which the plane waves fade out), a 2×2 mesh of k-points shifted from Γ by 0.5 and 0.5 of a step, Gaussian smearing of 0.01 eV and a dipole correction. Each gas is one molecule in a box, at the same cutoff. Structures were converged on r²SCAN+rVV10's own forces, to 0.03 eV/Å unless a doubt says otherwise, by our optimiser, in which a learned potential only chooses the next point. Each energy is then a single point with a search for lower electronic states, magnetic ones included. The values in HSE06-D3(BJ), rev-vdW-DF2 and RPBE are such single points on r²SCAN+rVV10's structures, and not those methods' own minima or saddles. RPBE has no dispersion term, so can put a state that dispersion binds, as it does a large adsorbed molecule, far too high.", "search": "Paths were searched with the potential PET-MAD (PET-MAD-S 1.6, learned from r²SCAN without spin), with D3(BJ) added. From 3 choices of reacting atoms it relaxed 102 poses with the bonds half made, tried to climb from 10 of them to saddles, and drove the bonds from 26 other starts, and found 3 paths, repeats included. 5 of the lowest paths were then tried in DFT. The record gives the lowest, preferring those without side reactions. Each saddle has a negative curvature in DFT, and was followed down on both sides. A lower path, or another reaction altogether, may exist. Beside those counts, a second search from 25 new starts, with another learned potential, offered DFT two further paths. The path that is given came from it. The lowest product was also sought by a second search, from new starts.", "clusters": "A value “on a cluster” is the slab's in HSE06-D3(BJ), plus the named method's less HSE06-D3(BJ)'s on H9Cl3Si5, which is cut from each structure around the reacting atoms, with H on its 9 cut bonds. A gas is its own cluster. Those runs are the DFT code's, all-electron and scalar-relativistic, with the functionals in x2c-TZVPPall with added diffuse functions, and with no counterpoise correction. CCSD(T) is on restricted Hartree–Fock orbitals, with a frozen core and frozen natural orbitals, in x2c-TZVPPall, and MP2 adds the step to x2c-QZVPPall with diffuse functions, without extrapolating. Whatever the cluster leaves out, such as most of a molecule's binding by dispersion, stays the hybrid's. As a test of the cut, the change from r²SCAN+rVV10 to HSE06-D3(BJ) in the reaction energy differs by 0.15 eV between cluster and slab, or 35% of that value.", "zero_point_terms": "They are harmonic, from the vibrations of 8 atoms at and around the reacting bonds, with all the others held.", "warnings": "The optimiser's points go through the program's interface for dynamics, which can warn of a trajectory's energy whenever the search jumps to an unrelated structure. A real change of electronic state at a given structure shows against its single point, and is then listed as a doubt."}, "known_errors": ["Against seven measured activation energies of eliminations from silanes, halodisilanes and germanes in the gas, r²SCAN+rVV10 with zero-point terms was off by 0.18 eV on average (8%), and missed our mark on the changes between like reactions (0.28 eV off, or about 100% of their mean size). On those molecules ωB97M-V (7%) and CCSD(T) (5%) met our marks. Taking SiF₂, SiCl₂, GeCl₂ or GeBr₂ out of a whole dimer on a perfect (100) terrace needed about twice the energy that their measured desorption temperatures imply (2.1 eV or 93% more, for an assumed prefactor of 10¹⁴ per second), which missed our mark, so a real face probably loses them by another route.", "In a random 44 steps with a whole barrier, a harder search from another seed moved that by a mean 0.04 eV (3%), and lowered no highest saddle by over 0.05 eV, but in two it found only a barrier 0.3 or 0.5 eV (5 or 48%) higher. Of eight with a partial or stray path, it lowered one by 1.05 eV (75% of those barriers' mean). Of 11 with no barrier, it gave a saddle in one. ", "Energies are electronic ones, extrapolated to no smearing, with no zero-point, thermal or entropy terms and no spin–orbit coupling. They hold for this slab and coverage, and the slab's size wasn't varied for this case.", "A surface that earlier steps prepared may not be in its lowest form. ", "The earlier steps leave the group in a pit, where its neighbours' new atoms can press on it, and its leaving relieves that strain. "], "doubts": ["Some of these results are doubtful; see the notes after them."], "reacting_bonds": {"mechanism_searched": "The reacting Si atom hands Cl to the Si atom below it, and leaves.", "site_and_mechanism": "directly", "bonds_to_form": ["Si43–Cl73"], "bonds_to_break": ["Si46–Cl73", "Si46–Si43"]}, "outcome": "Two saddles were found on the path. The step's largest rise is from intermediate 1 to the products apart. On its path the group first parts from its back bond, and only then hands over its Cl.", "values": [{"quantity": "barrier", "definition": "The energy of saddle 1 less that of the surface before the step. It's the path's largest rise from a minimum to a later saddle. Each method takes its own largest such value, among the sound states that it calculated, so in HSE06-D3(BJ) it's from the surface before the step to saddle 2; and in RPBE it's from intermediate 1 to saddle 2.", "eV": {"r²SCAN+rVV10": 0.43, "CCSD(T) on a cluster": null, "HSE06-D3(BJ)": 0.54, "rev-vdW-DF2": 0.28, "RPBE": 0.41, "ωB97M-V on a cluster": null}, "agreement": "The slab's 3 methods with dispersion span 0.26 eV, or 60% of r²SCAN+rVV10's value.", "zero_point_term_to_add_eV": {"r²SCAN+rVV10": -0.04}}, {"quantity": "reverse barrier", "definition": "The energy of saddle 1 less that of intermediate 1. It's the largest such rise on the way back from the path's end. Each method takes its own largest such value, among the sound states that it calculated, so in HSE06-D3(BJ) it's from the path's end to saddle 2; and in rev-vdW-DF2 it's from the path's end to saddle 1.", "eV": {"r²SCAN+rVV10": 0.49, "CCSD(T) on a cluster": null, "HSE06-D3(BJ)": 0.41, "rev-vdW-DF2": 0.44, "RPBE": 0.99, "ωB97M-V on a cluster": null}, "agreement": "The slab's 3 methods with dispersion span 0.08 eV, or 16% of r²SCAN+rVV10's value.", "zero_point_term_to_add_eV": {"r²SCAN+rVV10": 0.01}}, {"quantity": "largest rise", "definition": "Each method's own largest rise from one state to a later one, between the reactants and the products, among the states that it calculated. In r²SCAN+rVV10 it's from intermediate 1 to the products apart.", "eV": {"r²SCAN+rVV10": 0.48, "CCSD(T) on a cluster": null, "HSE06-D3(BJ)": 0.55, "rev-vdW-DF2": 0.31, "RPBE": 0.41, "ωB97M-V on a cluster": null}, "agreement": "The slab's 3 methods with dispersion span 0.24 eV, or 50% of r²SCAN+rVV10's value.", "zero_point_term_to_add_eV": {"r²SCAN+rVV10": -0.02}}, {"quantity": "reaction energy", "definition": "The energy of the products apart less that of the surface before the step. It's negative where the step releases energy. The surface after was relaxed from this path's end, and may not be in its lowest form.", "eV": {"r²SCAN+rVV10": 0.42, "CCSD(T) on a cluster": 0.37, "HSE06-D3(BJ)": 0.55, "rev-vdW-DF2": 0.15, "RPBE": -1.26, "ωB97M-V on a cluster": 0.23}, "agreement": "The slab's 3 methods with dispersion agree on the sign, and span 0.40 eV, or 95% of r²SCAN+rVV10's value. RPBE, without dispersion, has the opposite sign to r²SCAN+rVV10.", "zero_point_term_to_add_eV": {"r²SCAN+rVV10": -0.07}}, {"quantity": "reaction energy before anything leaves", "definition": "The energy of the path's end less that of the surface before the step.", "eV": {"r²SCAN+rVV10": 0.12, "CCSD(T) on a cluster": 0.0, "HSE06-D3(BJ)": 0.13, "rev-vdW-DF2": -0.16, "RPBE": -1.1, "ωB97M-V on a cluster": -0.14}, "agreement": "The slab's 3 methods with dispersion disagree on the sign, and span 0.29 eV, or 242% of r²SCAN+rVV10's value. RPBE, without dispersion, has the opposite sign to r²SCAN+rVV10. ωB97M-V on a cluster has the opposite sign to r²SCAN+rVV10.", "zero_point_term_to_add_eV": {"r²SCAN+rVV10": -0.06}}, {"quantity": "desorption energy of what leaves", "definition": "The energy of the products apart less that of the path's end. It includes the surface's relaxation afterwards, and no barrier to it was searched for.", "eV": {"r²SCAN+rVV10": 0.31, "CCSD(T) on a cluster": 0.37, "HSE06-D3(BJ)": 0.42, "rev-vdW-DF2": 0.31, "RPBE": -0.17, "ωB97M-V on a cluster": 0.38}, "agreement": "The slab's 3 methods with dispersion agree on the sign, and span 0.11 eV, or 35% of r²SCAN+rVV10's value. RPBE, without dispersion, has the opposite sign to r²SCAN+rVV10.", "zero_point_term_to_add_eV": {"r²SCAN+rVV10": -0.01}}], "notes": ["Where two minima follow each other on the path, the saddle between them wasn't located. They can differ in conformation or in bonding.", "A separate search over sites and conformers found no product of this equation alone that lies more than 0.05 eV below this path's.", "CCSD(T) on a cluster gave no energy for saddle 1, intermediate 1 and saddle 2. A closed shell or a doublet on the cluster can't stand for the slab's spin.", "rev-vdW-DF2's values are less sure, since the program warned of intermediate 1 (changed order, changed spin).", "ωB97M-V on a cluster gave no energy for saddle 1, intermediate 1 and saddle 2. A closed shell or a doublet on the cluster can't stand for the slab's spin."], "states": {"about": "All of these are r²SCAN+rVV10's, unless a key names another method. An atom's number is its place in the cell, and a bonded neighbour is any atom within about 1.3 times the sum of the covalent radii, which at a saddle can be a mere contact. Energies count from the surface before the step, with any arriving gas far away. An imaginary wavenumber is from DFT's curvature along a direction that the optimiser's model gave, so its size is a lower limit. Bader's charges are left out where their basins were doubtful, and on a slab with covalent bonds between like atoms, where their signs can mislead. Löwdin's are on another scale, and are too positive by the electrons that their orbitals miss, as their mean shows. Atoms' moments are Hirshfeld's. A slab's gap and edges are those of the whole thin slab at its k-points, surface states and underside included, so they aren't the material's own. Those points omit Γ, so they can overstate even the slab's gap, and serve only to compare states. Where a molecule has no bound empty level, its LUMO is a state of its box. The dipole is the whole cell's, and is positive where its positive end is on top.", "in_order": [{"state": "the surface before the step", "is": "a minimum", "energy_eV": 0.0, "lengths_Å": {"Si43–Cl73": 3.72, "Si46–Cl73": 2.03, "Si46–Si43": 2.5}, "bonded_neighbours_Å": {"Si43": "Si47 2.34, Si52 2.35, Si46 2.50, Si28 2.56", "Si46": "Cl73 2.03, Cl75 2.03, Cl64 2.04, Si43 2.50", "Cl73": "Si46 2.03"}, "loewdin_charges_e": {"Si43": -0.04, "Si46": 0.87, "Cl73": -0.18, "mean of all atoms": 0.05}, "gap_eV": {"r²SCAN+rVV10": 1.4, "HSE06-D3(BJ)": 1.84}, "band_edges_from_the_vacuum_eV": {"r²SCAN+rVV10": {"highest_filled": -6.06, "lowest_empty": -4.66}, "HSE06-D3(BJ)": {"highest_filled": -6.38, "lowest_empty": -4.55}}, "dipole_e_Å": -0.66}, {"state": "the path's start", "is": "a minimum", "energy_eV": 0.0, "lengths_Å": {"Si43–Cl73": 3.84, "Si46–Cl73": 2.04, "Si46–Si43": 2.5}}, {"state": "saddle 1", "is": "a saddle", "energy_eV": 0.43, "lengths_Å": {"Si43–Cl73": 4.81, "Si46–Cl73": 2.05, "Si46–Si43": 3.37}, "angles_deg": {"Si46–Cl73–Si43": 36, "Si46–Si43–Cl73": 21}, "imaginary_wavenumber_per_cm": 150, "bonded_neighbours_Å": {"Si43": "Si47 2.33, Si52 2.33, Si28 2.48", "Si46": "Cl64 2.04, Cl75 2.05, Cl73 2.05", "Cl73": "Si46 2.05"}, "loewdin_charges_e": {"Si43": 0.0, "Si46": 0.81, "Cl73": -0.19, "mean of all atoms": 0.05}, "moments_muB": {"cell": 0.0, "Si46": -0.2, "Si43": 0.16}, "gap_eV": {"r²SCAN+rVV10": 0.87, "HSE06-D3(BJ)": 1.29}, "dipole_e_Å": -0.73}, {"state": "intermediate 1", "is": "a minimum", "energy_eV": -0.06, "lengths_Å": {"Si43–Cl73": 6.33, "Si46–Cl73": 2.05, "Si46–Si43": 4.93}, "bonded_neighbours_Å": {"Si43": "Si47 2.33, Si52 2.33, Si28 2.34", "Si46": "Cl73 2.05, Cl75 2.05, Cl64 2.06", "Cl73": "Si46 2.05"}, "loewdin_charges_e": {"Si43": 0.0, "Si46": 0.86, "Cl73": -0.19, "mean of all atoms": 0.05}, "moments_muB": {"cell": 0.0, "Si46": 0.6, "Si43": -0.51, "Cl73": 0.11, "Cl75": 0.11}, "gap_eV": {"r²SCAN+rVV10": 0.98, "HSE06-D3(BJ)": 1.32}, "dipole_e_Å": -0.72}, {"state": "intermediate 2", "is": "a minimum", "energy_eV": -0.06, "lengths_Å": {"Si43–Cl73": 3.89, "Si46–Cl73": 2.05, "Si46–Si43": 5.94}}, {"state": "saddle 2", "is": "a saddle", "energy_eV": 0.36, "lengths_Å": {"Si43–Cl73": 2.54, "Si46–Cl73": 2.3, "Si46–Si43": 4.75}, "angles_deg": {"Si46–Cl73–Si43": 158, "Si46–Si43–Cl73": 10}, "imaginary_wavenumber_per_cm": 260, "bonded_neighbours_Å": {"Si43": "Si52 2.33, Si47 2.33, Si28 2.44, Cl73 2.54", "Si46": "Cl75 2.07, Cl64 2.07, Cl73 2.30", "Cl73": "Si46 2.30, Si43 2.54"}, "loewdin_charges_e": {"Si43": 0.1, "Si46": 0.68, "Cl73": -0.18, "mean of all atoms": 0.05}, "moments_muB": {"cell": 0.0, "Si46": -0.19, "Si43": 0.15}, "gap_eV": {"r²SCAN+rVV10": 1.07, "HSE06-D3(BJ)": 1.35}, "dipole_e_Å": -0.78}, {"state": "the path's end", "is": "a minimum", "energy_eV": 0.12, "lengths_Å": {"Si43–Cl73": 2.13, "Si46–Cl73": 3.21, "Si46–Si43": 5.25}, "bonded_neighbours_Å": {"Si43": "Cl73 2.13, Si52 2.33, Si47 2.33, Si28 2.46", "Si46": "Cl64 2.08, Cl75 2.08", "Cl73": "Si43 2.13"}, "loewdin_charges_e": {"Si43": 0.29, "Si46": 0.56, "Cl73": -0.2, "mean of all atoms": 0.05}, "gap_eV": {"r²SCAN+rVV10": 1.42, "HSE06-D3(BJ)": 1.86}, "dipole_e_Å": -0.8}, {"state": "the surface after the step", "is": "a minimum", "lengths_Å": {"Si43–Cl73": 2.11}, "bonded_neighbours_Å": {"Si43": "Cl73 2.11, Si52 2.33, Si47 2.33, Si28 2.47", "Cl73": "Si43 2.11"}, "loewdin_charges_e": {"Si43": 0.3, "Cl73": -0.19, "mean of all atoms": 0.05}, "gap_eV": {"r²SCAN+rVV10": 1.42, "HSE06-D3(BJ)": 1.86}, "band_edges_from_the_vacuum_eV": {"r²SCAN+rVV10": {"highest_filled": -6.11, "lowest_empty": -4.68}, "HSE06-D3(BJ)": {"highest_filled": -6.44, "lowest_empty": -4.58}}, "dipole_e_Å": -0.7}, {"state": "the leaving gas", "is": "a molecule of SiCl₂", "bonded_neighbours_Å": {"Si46": "Cl64 2.08, Cl75 2.08"}, "loewdin_charges_e": {"Si46": 0.6, "mean of all atoms": 0.06}, "homo_lumo_gap_eV": {"r²SCAN+rVV10": 3.3, "HSE06-D3(BJ)": 4.12}}]}, "structures": {"about": "Positions in Å of the reacting groups and the atoms that hold them, with the vacuum along +z. The minima and saddles are r²SCAN+rVV10's. The slab is periodic in its plane, so two bonded atoms may be printed a cell apart.", "the path's start": "Si28 1.98 5.48 11.66; Si43 1.82 5.54 14.22; Si46 2.97 5.03 16.38; Si47 1.82 7.86 14.60; Si52 -0.23 4.44 14.54; Cl64 4.20 3.43 16.55; Cl73 1.76 4.92 18.01; Cl75 4.25 6.53 16.87", "saddle 1": "Si28 1.98 5.51 11.61; Si43 1.90 5.56 14.09; Si46 2.96 4.95 17.23; Si47 1.85 7.84 14.54; Si52 -0.10 4.46 14.54; Cl64 4.66 3.94 16.75; Cl73 1.96 3.70 18.53; Cl75 3.56 6.44 18.51", "saddle 2": "Si28 1.97 5.52 11.56; Si43 1.83 5.61 13.99; Si46 3.57 4.66 18.31; Si47 1.85 7.86 14.58; Si52 -0.09 4.44 14.59; Cl64 1.97 3.66 19.16; Cl73 3.11 4.92 16.07; Cl75 3.50 6.54 19.18", "the path's end": "Si28 2.00 5.52 11.58; Si43 1.76 5.69 14.03; Si46 3.95 4.75 18.70; Si47 1.75 7.95 14.58; Si52 -0.10 4.42 14.60; Cl64 2.28 3.66 19.29; Cl73 3.03 5.20 15.66; Cl75 3.51 6.63 19.48"}, "notes_on_the_results": {"doubts": ["The layer is crowded, with a Cl of the reacting atom 2.85 Å from another atom's, and the energies include that strain or its relief."]}, "run_times": ["search for the lowest product with the learned potential PET-MAD and D3(BJ), 3 runs (74 to 76 atoms): 131 to 148 s each on 16 vCPUs (AMD EPYC, Intel Xeon).", "r²SCAN+rVV10 relaxation, with the learned potential PET-MAD choosing the steps, 9 runs (72 to 76 atoms): 32 to 205 s each on 16 vCPUs (AMD EPYC, Intel Xeon).", "r²SCAN+rVV10 single point, with a search for lower electronic states, 21 runs (72 to 76 atoms): 47 to 386 s each on 16 vCPUs (AMD EPYC, Intel Xeon).", "r²SCAN+rVV10 relaxation of a molecule in the DFT code, with the learned potential PET-MAD choosing the steps, 2 runs (2 to 3 atoms): 11 to 21 s each on 8 vCPUs (AMD EPYC).", "r²SCAN+rVV10 single point of a molecule in the DFT code, with a search for lower electronic states, 2 runs (2 to 3 atoms): 14 to 29 s each on 8 vCPUs (AMD EPYC).", "relaxations with the learned potential PET-MAD and D3(BJ) (76 atoms): 101 s on 8 vCPUs (Intel Xeon).", "search for the step's paths with the learned potential PET-MAD and D3(BJ) (76 atoms): 5,339 s on 16 vCPUs (AMD EPYC).", "starts for a second search with the learned potential PET-MAD and D3(BJ) (76 atoms): 207 s on 8 vCPUs (AMD EPYC).", "searches for saddles and their ends with a learned potential, and not DFT (76 atoms): 68 s on one shared H100.", "single points on a second search's paths with the learned potential PET-MAD and D3(BJ) (76 atoms): 61 s on 4 vCPUs (AMD EPYC).", "r²SCAN+rVV10 search for saddles and their ends in the DFT code, with the learned potential PET-MAD choosing the steps, 2 runs (76 atoms): 2,632 to 2,662 s each on 16 vCPUs (AMD EPYC).", "first guesses at the step's saddles with the learned potential PET-MAD and D3(BJ) (76 atoms): 166 s on 16 vCPUs (Intel Xeon).", "relaxations with a learned potential, and not DFT (73 atoms): 9 s on one shared H100.", "checks of the proposed structures with the learned potential PET-MAD and D3(BJ) (76 atoms): 36 s on 8 vCPUs (Intel Xeon).", "rev-vdW-DF2 single point of a molecule in the DFT code, with a search for lower electronic states (3 atoms): 13 s on 8 vCPUs (AMD EPYC).", "RPBE single point of a molecule in the DFT code, with a search for lower electronic states (3 atoms): 8 s on 8 vCPUs (AMD EPYC).", "HSE06-D3(BJ) single point of a molecule in the DFT code, with a search for lower electronic states (3 atoms): 14 s on 8 vCPUs (AMD EPYC).", "rev-vdW-DF2 single point, with a search for lower electronic states (76 atoms): 33 s on 16 vCPUs (AMD EPYC).", "RPBE single point, with a search for lower electronic states (76 atoms): 34 s on 16 vCPUs (AMD EPYC).", "HSE06-D3(BJ) single point, with a search for lower electronic states (76 atoms): 13 s on one H200.", "rev-vdW-DF2 single points on 5 structures in the DFT code, with a search for lower electronic states (76 atoms): 826 s on 16 vCPUs (Intel Xeon).", "RPBE single points on 5 structures in the DFT code, with a search for lower electronic states (76 atoms): 353 s on 16 vCPUs (Intel Xeon).", "HSE06-D3(BJ) single points on 5 structures in the DFT code, with a search for lower electronic states (76 atoms): 69 s on one H200.", "r²SCAN+rVV10 force constants by finite differences in the DFT code, 6 runs (73 to 76 atoms): 171 to 2,436 s each on 16 vCPUs (AMD EPYC, Intel Xeon).", "r²SCAN+rVV10 force constants by finite differences in the DFT code (3 atoms): 40 s on 8 vCPUs (AMD EPYC).", "single points of a molecule or a capped cluster in HSE06-D3(BJ), ωB97M-V, r²SCAN+rVV10, in a triple-zeta basis, in the DFT code, 4 runs (3 to 17 atoms): 6 to 23 s each on 8 vCPUs (AMD EPYC).", "CCSD(T) of a molecule or a capped cluster in a triple-zeta basis, with MP2 in a quadruple-zeta one, in the DFT code, 2 runs (17 atoms): 51 to 68 s each on 16 vCPUs (AMD EPYC).", "CCSD(T) of a molecule or a capped cluster in a triple-zeta basis, with MP2 in a quadruple-zeta one, in the DFT code, 2 runs (3 to 14 atoms): 8 to 62 s each on 8 vCPUs (AMD EPYC, Intel Xeon)."]}